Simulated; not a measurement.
{"formula": "Th4SiPTe2", "space_group": "P2/m", "property": "plasma frequency and Fermi velocity", "method": {"name": "r²SCAN+rVV10", "program": "The DFT code and BoltzTraP2 26.3.1", "known_error": "In our tests on 28 metals, its plasma frequencies missed the measured ones by 13% in the median and were mostly too high, most of all in the magnets Fe and FeSn, at 1.7 and 2.6 times the measured."}, "notes": ["BoltzTraP2 interpolated the bands from 1845 irreducible k-points. The sums over the Fermi surface are at 300 K, without spin–orbit coupling. The plasma frequency is Drude's, unscreened. All electrons are taken to have one mean free path λ, which isn't calculated. Correlations that make electrons heavier are left out."], "structure": {"cell": {"a": 7.361, "b": 4.269, "c": 7.758, "beta": 108.63}, "sites": [["Th", "2m", 0.2677, 0, 0.7929], ["Th", "2n", 0.2401, 0.5, 0.209], ["Si", "1a", 0, 0, 0], ["P", "1e", 0.5, 0.5, 0], ["Te", "1f", 0, 0.5, 0.5], ["Te", "1g", 0.5, 0, 0.5]], "relaxed_in": "r²SCAN+rVV10", "starting_structure": "a calculated one from the Alexandria database"}, "values": {"plasma_frequency_eV": 3.21, "rms_fermi_velocity_1e5_m_per_s": 4.02, "resistivity_times_mean_free_path_1e-16_ohm_m2": 20.8, "lowest_plasma_frequency_eV": 2.04, "highest_plasma_frequency_eV": 3.78, "resistivity_times_mean_free_path_along_best_axis_1e-16_ohm_m2": 15.5, "resistivity_times_mean_free_path_along_worst_axis_1e-16_ohm_m2": 42.4}, "ground_state": {"method": "r²SCAN+rVV10", "program": "dft", "energy_above_hull_meV_per_atom": 2, "magnetic_order": "none"}, "notes_on_the_results": {"notes": ["The plasma frequency is 3.78 eV along b, 3.55 at 2° from a and 2.04 at 2° from the normal to the ab plane, with a root mean square of 3.21. On their own k-mesh, these sums have 0.71 states per eV and atom at the Fermi level.", "The resistivity times λ is 15.5 × 10⁻¹⁶ Ω m² along b, 17.7 at 3° from a and 42.4 at 3° from the normal to the ab plane, with a harmonic mean of 20.8."]}, "run_times": {"this_property": ["r²SCAN+rVV10 single point with band energies, 7 runs (8 atoms, 200 k-points): from 13 s (bands at 99 k-points) to 57 s (bands at 1,845 k-points) on 16 vCPUs (Intel Xeon), summing to 3.1 min.", "BoltzTraP2, band interpolation and Boltzmann transport, 4 runs (8 atoms, 6 bands): from 3 s (99 irreducible k-points) to 14 s (1,845 irreducible k-points) on 4 vCPUs (Intel Xeon), summing to 24 s.", "Together these used 52 vCPU-minutes."]}}